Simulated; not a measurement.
{"formula": "NaBaPaO4", "space_group": "Imma", "property": "relaxed structure and formation energy", "method": {"name": "r²SCAN", "program": "dft", "known_error": "On compounds of Pa to Cm in our tests, with or without rVV10, it missed over 50 measured formation enthalpies by 0.07 to 0.08 eV per atom and 147 volumes by 2.2% on average. Its competing phases and elements may have used any of our builds. Put on one zero, their energies agreed within 0.13 meV per atom in nine of ten, but about one magnetic run in fifty ended in another state."}, "notes": ["A learned potential took the relaxation's first steps, and DFT finished it. No distortion of lower symmetry was looked for, except any that an order of spins or orbitals brings, so the crystal may be unstable against one.", "The values with spin–orbit coupling rest on a further run, with no atom moved. All the others leave it out. With Pa to Cm we haven't tested the coupling's effect on the formation energy against measurement, and it can differ much between functionals and between programs.", "The hull is built from a list of measured and predicted phases of these elements, in the same method. Most of those were relaxed by a learned potential and then loosely by DFT, which in a few left the potential's cell as it was.", "In our tests the cohesive energies of Th to Cm missed by up to 1 eV per atom.", "A label such as O1 counts that element's sites, in the structure's order.", "The formation energy is relative to bcc Na, bcc Ba, tetragonal Pa and O₂ molecules.", "Our list of phases has no other structure of this formula, so none was compared.", "Few compounds of Pa have been made, so a missing competing phase is likelier than usual.", "Protactinium has no stable isotope, so this crystal is radioactive.", "Where empty 5f levels set the gap, that in r²SCAN can be far narrower than a hybrid functional's, and we haven't tested it against measurement.", "With spin–orbit coupling a gap in r²SCAN is usually too narrow, so it needn't be nearer the real one than the gap without."], "structure": {"cell": {"a": 7.211, "b": 7.239, "c": 9.854}, "sites": [["Na", "4c", 0.25, 0.25, 0.25], ["Ba", "4e", 0, 0.25, 0.639], ["Pa", "4a", 0, 0, 0], ["O", "8h", 0, 0.0254, 0.2075], ["O", "8i", 0.1921, 0.25, 0.9927]], "relaxed_in": "r²SCAN", "before_relaxation": {"source": "a calculated one from the Alexandria database", "space_group": "Imma", "cell": {"a": 7.205, "b": 7.258, "c": 10.162}, "sites": [["Na", "4c", 0.25, 0.25, 0.25], ["Ba", "4e", 0, 0.25, 0.6411], ["Pa", "4a", 0, 0, 0], ["O", "8h", 0, 0.0218, 0.2029], ["O", "8i", 0.1936, 0.25, 0.9946]]}}, "values": {"formation_energy_eV_per_atom": -3.185, "energy_above_hull_meV_per_atom": 70, "cohesive_energy_eV_per_atom": 6.16, "band_gap_eV": 3.65, "gap_is_direct": false, "least_direct_gap_eV": 3.74, "density_g_per_cm3": 5.88, "volume_Å3_per_atom": 18.37, "magnetic_order": "none", "formation_energy_with_spin_orbit_eV_per_atom": -3.199, "band_gap_with_spin_orbit_eV": 3.47, "least_direct_gap_with_spin_orbit_eV": 3.56, "dimensions_of_bonding": 3, "is_polar": false, "nearest_neighbours_Å": {"Pa–O": 2.05, "Na–O": 2.46, "Ba–O": 2.5}, "neighbours": {"Na": "6 O (4 at 2.46 and 2 at 2.57 Å) [NaO₆ octahedron, angles 73 to 107°]", "Ba": "4 O (2 at 2.50 and 2 at 2.57 Å) [BaO₄ tetrahedron, angles 106 to 119°]", "Pa": "6 O (2 at 2.05 and 4 at 2.28 Å) [PaO₆ octahedron, uneven bonds, angles 75 to 105°]", "O1": "1 Pa at 2.05 Å, 2 Na at 2.46 Å and 1 Ba at 2.50 Å", "O2": "2 Pa at 2.28 Å (105° apart), 1 Na at 2.57 Å and 1 Ba at 2.57 Å"}, "shortest_distances_of_other_pairs_Å": {"Na–Pa": 3.55, "Na–Na": 3.61, "Pa–Pa": 3.62, "Ba–Pa": 3.99}, "lowest_mixture_of_other_formulas": [{"formula": "Na3PaO4", "space_group": "Fmmm", "share_of_atoms": 0.381, "formation_energy_eV_per_atom": -2.733, "structure_is_by_analogy": true}, {"formula": "Ba4Pa2O9", "space_group": "P2_1/c", "share_of_atoms": 0.357, "formation_energy_eV_per_atom": -3.489, "structure_is_by_analogy": true}, {"formula": "Ba2Pa2O7", "space_group": "Imma", "share_of_atoms": 0.262, "formation_energy_eV_per_atom": -3.695, "structure_is_by_analogy": true}], "energy_above_that_mixture_meV_per_atom": 70}, "notes_on_the_results": {"notes": ["Through its 6 O, Na shares edges with 2 Na and 4 Pa, and corners with 6 Ba. Through its 4 O, Ba shares corners with 6 Na and 6 Pa. Through its 6 O, Pa shares edges with 4 Na and 2 Pa, and corners with 6 Ba.", "No moments survive from a start with parallel spins.", "The band gap is indirect, from a point near k = (0.55, 0, 0) to the zone-boundary point k = (0, 0, 1). The least direct gap lies at the zone-boundary point k = (0, 0, 1). Here k is in the reciprocal axes of the conventional cell."]}, "run_times": {"relaxation_and_ground_state": ["The learned potential PET-MAD, first guess at the structure, which DFT may not use (14 atoms): 12 s on 4 vCPUs (Intel Xeon).", "r²SCAN single point, 3 runs (14 atoms): from 12 s (3×3×3 k-mesh) to 23 s (48 k-points, spin-polarised) on 4 vCPUs (Intel Xeon), summing to 57 s.", "r²SCAN relaxation (14 atoms, 48 k-points, 8 steps): 36 s on 4 vCPUs (Intel Xeon).", "r²SCAN single point with band energies, 2 runs (14 atoms, 48 k-points): 15 s (bands at 11 k-points) and 31 s (bands at 54 k-points) on 4 vCPUs (Intel Xeon).", "r²SCAN+SOC single point with band energies, 2 runs (14 atoms, 3×3×3 k-mesh): 5 s (with a search for the band edges over many further k-points) and 10 s (bands at 12 k-points) on 16 vCPUs.", "Together these used 14 vCPU-minutes."]}}